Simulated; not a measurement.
{"material": "A free film of monoclinic (P2₁/c) Hf0.5Zr0.5O2 with (001) faces, 6 layers of cations thick, at its crystal's own lattice, with 2 × (H2O taken up) on each face of the cell", "series": ["A free film of monoclinic (P2₁/c) Hf0.5Zr0.5O2 with (001) faces, 6 layers of cations thick, at its crystal's own lattice, with both faces ended alike. What changes is the ending.", "A free film of a compound in the phase monoclinic (P2₁/c) with (001) faces, 6 layers of cations thick, at its crystal's own lattice, with 2 × (H2O taken up) on each face of the cell. What changes is the compound.", "A free film of monoclinic (P2₁/c) Hf0.5Zr0.5O2 with (001) faces, 6 layers of cations thick, at its crystal's own lattice, with n × (H2O taken up) on each face of the cell. What changes is the number n.", "A free film of monoclinic (P2₁/c) Hf0.5Zr0.5O2 with (001) faces, at its crystal's own lattice, with 2 × (H2O taken up) on each face of the cell. What changes is the thickness.", "A free film of Hf0.5Zr0.5O2 with faces that come from the fluorite cube's {100}, 6 layers of cations thick, at its crystal's own lattice, with 2 × (H2O taken up) on each face of the cell. What changes is the phase and its face."], "method": "Plane-wave PAW DFT in VASP 6.6.1, with static nuclei and a 600 eV cutoff, on a neutral periodic film of Hf6Zr6O28H8 with 14 Å of vacuum and a dipole correction. It was cut from the crystal's r²SCAN+rVV10 structure (indexed on a cell of 5.109, 5.208 and 5.269 Å at 90.0°, 99.2° and 90.0°), with a face of 5.109 × 5.208 Å at 90.0°. Hf and Zr fill alternate planes, which cross the film. Energies are on a 2×2 k-mesh that is shifted off Γ. Levels are on a 2×2 one with Γ, which can miss a band's edge, and so are HSE06's energies, as differences from r²SCAN+rVV10's. One-shot HSE06 is HSE06's energy and levels on r²SCAN+rVV10's orbitals, without self-consistency. There is no vibrational energy, substrate or electrode. The learned potential PET-MAD, with an electrostatic term of ours, relaxed 1102 arrangements of a face on 1 cut of the crystal, with the inside held, and then 48 whole films. It also relaxed 1 start made from the forms that like films take at another thickness or strain, in a smaller cell or in a like compound, or from its own with Hf and Zr exchanged. With steps from PET-MAD, r²SCAN+rVV10 relaxed 4 structures, and this is the lowest that keeps the phase. The others ended +0.02, +0.07 and +0.08 eV from it. No larger cell was searched, and no other phase unless this film or a like one fell into it. Every atom was free, with no symmetry. The other functionals' values are single points on that structure and on its crystal's. By our own marks, a film keeps its phase if at most a twentieth of its middle layers' bonds break, as few are new, and as vectors they lie within 0.42 Å of the crystal's on average. A bond that moves by over 1.2 Å counts as broken.", "known_errors": ["r²SCAN+rVV10's adsorption energies of water, with no vibrations, against 10 heats measured on oxides' powders: 39% off on average (our mark is 25%), and 10 are too large in size; the changes between them are 59% off (mark 50%), and 26 of 33 go the right way. This missed our marks.", "r²SCAN+rVV10's adsorption energies of water and ammonia, with no vibrations, against 6 from thermal desorption off single faces of TiO2 and MgO: 24% off on average (our mark is 25%), and 5 are too large in size; the changes between them are 40% off (mark 50%), and 6 of 6 go the right way. This met our marks.", "r²SCAN+rVV10's surface energies with water, against 7 measured on powders: 62% off on average (our mark is 25%), and 0 are too large in size; the changes between them are 92% off (mark 50%), and 13 of 17 go the right way. This missed our marks.", "The crystals' ionisation energies in HSE06, one-shot or self-consistent, against 9 from photoemission on oxides and GaN: 7% off on average (our mark is 10%), and 3 are too large in size; the changes between them are 71% off (mark 50%), and 24 of 27 go the right way. This missed our marks.", "A search with twice the effort, from another seed, found a lower form, by over 0.02 J/m², in 3 of 34 films with an ending or moved ions that keep their phase. The largest gain was 0.09 J/m², or 8% of their mean surface energy.", "The records give the forms so found, but a film with no such start may have missed as much.", "With hydrogen on the faces, the levels depend on which of several nearly tied arrangements is lowest. In 33 of our first 94 watered films with several forms, those within 0.1 eV of each other differed by over 0.5 eV in the vacuum's step, and by up to 1.9 eV, or 30% of an ionisation energy.", "In PBEsol, Quantum ESPRESSO's energies for each area differ from VASP's by 1.1% on average, in 82 of our bare films.", "On average over the 306 of our bare Hf0.5Zr0.5O2 films that had both, one-shot HSE06 differs from self-consistent HSE06 by 0.2% in the energy for each area, +0.05 eV (+0.6%) in the ionisation energy and +0.13 eV (+2.4%) in the gap."], "thickness_at_the_crystal's_density_nm": 1.56, "r²SCAN+rVV10_phase": "Of the 42 bonds that its middle has as cut, it has broken 0, and it has made 0 new. As vectors they lie 0.02 Å from the crystal's. The coordination there is 6.7. So it keeps its phase.", "energies": {"about": "The film's energy over that of its crystal and the gases, for the area of its two faces, so it's their mean. The cell takes up 4 H2O, as free molecules at 0 K.", "surface_energy_J_per_m2": {"r²SCAN+rVV10": -0.046, "r²SCAN": -0.09, "PBEsol": -0.14, "LDA": -0.398, "one-shot HSE06": 0.03, "HSE06": 0.024}, "the_compound's_usual_phase": "monoclinic (P2₁/c)", "the_film's_energy_over_that_phase's_crystal_and_the_gases_meV_per_cation": {"r²SCAN+rVV10": -12.2, "r²SCAN": -24.7, "PBEsol": -38.7, "LDA": -109.8, "one-shot HSE06": 8.4, "HSE06": 6.9}, "its_own_crystal's_part_of_that_meV_per_cation": {"r²SCAN+rVV10": 0.4, "r²SCAN": 0.3, "PBEsol": 0.1, "LDA": 0.3, "one-shot HSE06": 0.1, "HSE06": 0.1}, "coverage": "7.52 × (H2O taken up) per nm²", "energy_of_the_change_from_the_bare_film_eV": {"for": "each (H2O taken up)", "r²SCAN+rVV10": -1.635, "r²SCAN": -1.461, "PBEsol": -1.461, "LDA": -1.912, "one-shot HSE06": -1.256, "HSE06": -1.259, "methods_agree_on_the_sign": "yes"}}, "r²SCAN+rVV10_stress": {"about": "The film's stress beyond its crystal's, as the mean of its two faces. It's positive where a face would shrink, and x is along the cell's first axis.", "surface_stress_N_per_m": {"xx": 0.06, "yy": 1.3, "xy": 0.57}}, "levels_eV": {"the_top's_vacuum_over_the_bottom's": {"r²SCAN+rVV10": 0.25, "r²SCAN": 0.25, "PBEsol": 0.23, "LDA": 0.23, "HSE06": 0.25}, "about_the_edges": "Against the vacuum beside each face. The film's own edges are its last filled and first empty levels, wherever in the film they lie. The crystal's edges are those of the bulk, placed by the mean potential at the middle layers' cations, so they leave out surface states and confinement.", "the_film's_own_edges": {"r²SCAN+rVV10": {"top": {"ionisation_energy": 6.52, "electron_affinity": 2.15}, "bottom": {"ionisation_energy": 6.27, "electron_affinity": 1.9}, "gap": 4.36}, "one-shot HSE06": {"top": {"ionisation_energy": 7.26, "electron_affinity": 1.7}, "bottom": {"ionisation_energy": 7.01, "electron_affinity": 1.45}, "gap": 5.56}, "HSE06": {"top": {"ionisation_energy": 7.23, "electron_affinity": 1.76}, "bottom": {"ionisation_energy": 6.98, "electron_affinity": 1.51}, "gap": 5.47}}, "the_crystal's_edges": {"r²SCAN+rVV10": {"top": {"ionisation_energy": 6.46, "electron_affinity": 2.14}, "bottom": {"ionisation_energy": 6.21, "electron_affinity": 1.89}, "gap": 4.32}, "one-shot HSE06": {"top": {"ionisation_energy": 7.19, "electron_affinity": 1.68}, "bottom": {"ionisation_energy": 6.94, "electron_affinity": 1.43}, "gap": 5.51}, "HSE06": {"top": {"ionisation_energy": 7.16, "electron_affinity": 1.74}, "bottom": {"ionisation_energy": 6.91, "electron_affinity": 1.5}, "gap": 5.41}}, "change_in_the_crystal's_ionisation_energy_from_the_bare_film_as_the_faces'_mean": {"r²SCAN+rVV10": -1.35, "one-shot HSE06": -1.34, "HSE06": -1.35, "methods_agree_on_the_sign": "yes"}}, "r²SCAN+rVV10_structure": {"about": "Coordinations are Hoppe's effective ones, with their weighted bond lengths. An anion's charge is Bader's, with its hydrogens'. A face's anions are those down to 1.2 Å under its outer layer of cations.", "space_group_within_0.05_A": "P1", "its_cut_leaves_two_like_faces": true, "the_crystal": {"coordination": 6.7, "bond_A": 2.134, "bader_charge_e": 2.66, "anions": ["4 O on 3 cations at 2.09 Å, -1.31 e", "4 O on 4 cations at 2.20 Å, -1.36 e"]}, "layers_of_cations_from_the_top": {"coordination": [6.6, 6.7, 6.7, 6.7, 6.7, 6.6], "bond_A": [2.139, 2.132, 2.133, 2.133, 2.132, 2.139], "bader_charge_e": [2.66, 2.66, 2.66, 2.66, 2.66, 2.66]}, "spacings_between_them_A": [2.628, 2.603, 2.605, 2.602, 2.625], "their_changes_from_the_crystal's_percent": [1.1, 0.1, 0.2, 0.0, 0.9], "each_face's_anions_and_any_foreign_ones_inside": {"top": ["1 O on 2 cations at 2.04 Å, -1.28 e", "1 O on 3 cations at 2.10 Å, -1.31 e", "2 OH on 2 cations at 2.19 Å, -0.70 e", "1 OH2 on 1 cation at 2.37 Å, +0.02 e"], "bottom": ["1 O on 2 cations at 2.04 Å, -1.28 e", "1 O on 3 cations at 2.10 Å, -1.31 e", "1 O on 4 cations at 2.21 Å, -1.35 e", "2 OH on 2 cations at 2.18 Å, -0.70 e", "1 OH2 on 1 cation at 2.34 Å, +0.02 e"]}, "cell_A": [[5.109, 0.0, 0.0], [0.0, 5.208, 0.0], [0.0, 0.0, 31.4]], "fractional_positions": {"O": "0.7453 0.7676 0.7777; 0.4283 0.2827 0.7496; 0.2646 0.7691 0.7406; 0.9439 0.1573 0.7241; 0.8201 0.6541 0.6933; 0.4703 0.2336 0.6692; 0.3746 0.7512 0.6607; 0.0271 0.3373 0.6394; 0.9100 0.8398 0.6096; 0.5559 0.2572 0.5858; 0.4584 0.7410 0.5787; 0.1088 0.1618 0.5562; 0.9934 0.6574 0.5265; 0.6392 0.2404 0.5028; 0.5412 0.7568 0.4959; 0.1929 0.3369 0.4731; 0.0775 0.8402 0.4435; 0.7220 0.2581 0.4201; 0.6242 0.7418 0.4130; 0.2768 0.1617 0.3899; 0.1585 0.6567 0.3601; 0.8055 0.2456 0.3381; 0.7094 0.7627 0.3296; 0.3673 0.3436 0.3061; 0.2440 0.8486 0.2756; 0.9201 0.2290 0.2585; 0.7542 0.7241 0.2489; 0.4467 0.2259 0.2223", "H": "0.3425 0.2433 0.7761; 0.6667 0.5974 0.7752; 0.9343 0.7456 0.7740; 0.0661 0.0169 0.7326; 0.1196 0.9879 0.2671; 0.2574 0.2490 0.2251; 0.5263 0.3959 0.2241; 0.8385 0.7717 0.2227", "Zr": "0.5776 0.9489 0.7142; 0.6880 0.5382 0.6307; 0.7678 0.9567 0.5477; 0.8517 0.5401 0.4648; 0.9364 0.9564 0.3820; 0.0146 0.5291 0.2976", "Hf": "0.1720 0.4685 0.7009; 0.2515 0.0416 0.6170; 0.3356 0.4575 0.5342; 0.4198 0.0416 0.4512; 0.4995 0.4601 0.3683; 0.6068 0.0479 0.2854"}}, "run_times": ["a search of the faces with the learned potential PET-MAD, 5 runs (36 to 48 atoms): 219 to 559 s each on 16 vCPUs (AMD EPYC, Intel Xeon).", "relaxations with the learned potential PET-MAD, 3 runs (36 to 48 atoms): 32 to 45 s each on 8 vCPUs (AMD EPYC, Intel Xeon).", "a film's PBEsol single point in Quantum ESPRESSO (36 atoms): 506 s on 16 vCPUs (AMD EPYC).", "a crystal's PBEsol single point in Quantum ESPRESSO (12 atoms): 38 s on 8 vCPUs (AMD EPYC)."]}